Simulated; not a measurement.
{"film": "amorphous In–Ga–Zn oxide (In:Ga:Zn = 4:2:3)", "defect": "a doubly ionised oxygen vacancy", "series": "Oxygen vacancies in whole cells of amorphous In–Ga–Zn oxides, from film to film", "method": "Plane-wave PAW DFT in our DFT code, at the one k-point (¼, ¼, ¼) and at the film's own fixed lattice. r²SCAN found the structures, with the middle of a smooth cutoff at 330 eV in the searches and then at 540 eV. HSE06, DD-PBE0 and HISS are single points at those structures, at 510 eV. DD-PBE0 has 1/ε∞ = 0.267 of exact exchange, by the film's calculated ε∞, and HISS is a double range-separated hybrid. An even number of electrons was relaxed without spin, and then tested for a lower magnetic state in r²SCAN, but not in the hybrids. \"HSE06, relaxed\" has each structure converged again in HSE06. The search alone was at the k-point (½, ½, ½). A site is named by the metals about its O in the perfect film. A vacancy's site is the O's place that is left over when all O are matched to those by the least movement. The vacancy was relaxed at every O, and again with each near O halfway into it. Further starts came from a learned potential, which relaxed nine hard shakes at every O, and annealed the 16 lowest sites for 16 ps at up to 900 K. The neutral vacancy was relaxed at every O and about the lowest ionised forms, with metals drawn together, but had no anneal of its own, which may raise the level. A neutral form counts only if it keeps its electrons, though one that gives them to the conduction band may lie lower. A minimum or a hop wasn't kept if its atoms that move over 0.5 Å (16 or more, for a neutral form) form a chain across the cell, and so join their own images. A glass can relax for good when it's disturbed. So at low or limiting minima the defect was undone and the film relaxed, and any gain of over 0.05 eV was added back there, and at each minimum that is nearer to that film than to the first. That test can miss a gain, so a low site may still owe some of its depth to one. It can also find a gain that a form hadn't taken, which puts that form too high. A vacancy's O was put back in its own place and in other holes, 24 of them for the lowest sites. A minimum's chain across the cell was counted from the first film. But once the search had ended, up to two refused minima of charge +2 were tested further, if they lay over 0.05 eV under the lowest and had no chain as counted from a film that had relaxed for good. Each was kept if it stayed that low after more tests for a gain, and also after allowing for its change against plain vacancies in a cell four times as large. A gain that those tests found was also added back at any kept minimum that is nearer to its film than to every earlier one. The table's energies are r²SCAN single points at 540 eV on the search's structures. An O's lowest minimum may also be one that the search for hops came upon, and the low sites were searched hardest. The cell's lowest were relaxed again at 540 eV. A linear fit of ours, of the hybrids' energies to interatomic distances, then picked any further minima of charge +2 that a hybrid might put under the lowest, and up to three of those were converged too. One was passed over if it lay in another relaxed film, or if its own or a neighbour's undoing showed a gain in r²SCAN, or by that fit one of over half its depth in a hybrid. No value is the fit's. A formation energy has the Fermi level at the same method's conduction edge, with the atoms at rest, counts O from ½O₂ and H from ½H₂, and has Kumagai and Oba's correction for a charge's images, as the mean over the cell's converged structures at that charge. The level is the Fermi level at which the lowest forms that were found at the two charges tie, wherever they lie in the cell. It's counted from that edge, so one in the gap is negative. Lengths, charges and harmonic wavenumbers are r²SCAN's. In, Ga and Zn count as bonded to O within 2.65, 2.35 and 2.5 Å, and to H within 2.45, 2.2 and 2.25. A bond to O is broken or made if it passes that by 0.15 Å on both sides.", "film's_making": "The film is modelled by 6 cubic, periodic and stoichiometric cells of 168 atoms, with no surface and no hydrogen of their own. A learned potential cooled each from a melt, at 10 K/ps from 1,900 to 700 K, at no pressure. 2 more of this film's cells were dropped for beginning to crystallise. r²SCAN relaxed the cells to zero pressure, though a cube keeps a shear stress of about 1 GPa, and aged them: it put a vacancy (neutral, and +2) or a proton at each O, or a hydride beside each metal atom, relaxed, undid that and relaxed again, and kept any form that was over 0.04 eV lower with no O–O or metal–metal bond. A wider search can still find lower ones. A sputtered or ALD film isn't made so, and its structure may differ.", "known_errors": "In six cells of different compositions, r²SCAN's search for the ionised vacancy went on with more starts at every O, about 65% more hops and a longer anneal at 1,000 K, which lowered the lowest site in two, by 0.05 and 0.15 eV (2 and 10% of the long-range barrier). None of those cells was of lowered density. A minimum that is nearer to several relaxed films than to the first takes the greatest of their gains, which may be too much. At the search's own sites every method takes r²SCAN's gain, which the lowest has in about a third of the cells. Some of a site's depth in a hybrid may be a gain of the film's that r²SCAN lacks. The remaining tests were of defects at single sites in such films. Forms in five compositions were relaxed again in cells eight times as large, in r²SCAN at the lower cutoff and with no new search. Some bare vacancies then gave their electrons to the band, and fell by 0.4 to 1.5 eV (30% of r²SCAN's gap or more), so the small cell can hold forms that a film wouldn't. They were all three neutral ones whose filled level lay within 0.3 eV of the conduction edge, three of 13 from there to 0.7, and seven of nine at +1 within 0.6, but none of 13 deeper forms. With electrons kept at the defect, 39 levels moved by 0.05 eV (root mean square; 4% of that gap), and 81 formation energies by 0.06, but 20 others, in which more than five atoms move over 0.5 Å, by 0.18 (15%). At the same structures, 16 r²SCAN levels differed in VASP by 0.04 eV, and 40 formation energies by 0.07 (root mean squares; 3 and 5% of the gap). From each method's conduction edge, 29 levels lay on average 0.57 eV higher in r²SCAN than in the RPA with G₀W₀'s edge, and 0.40 higher in HSE06 (19 and 14% of G₀W₀'s gap). DD-PBE0's and HISS's differed from the RPA's by 2 and 5% of it (root mean squares), though their gaps are 17% wider.", "lab_check": "We found no measured thermodynamic level or formation energy of this defect in an amorphous film, so those and their trends with composition are unchecked. In crystalline ZnO, each method makes the vacancy deep, with no stable +1 charge, as is observed. Its filled level's depth there was 32% (1.0 eV) less than its absorption peak's energy in HSE06, which misses our bar of 0.8 eV, and 9 to 11% less in DD-PBE0 and HISS. With no bar set, 53 neutral vacancies' filled levels in amorphous InGaZnO₄ were compared with the mean optical depths of states in two sorts of transistor, which were put down to vacancies only by comparison with DFT. On average HSE06's were 17 and 31% too shallow, DD-PBE0's 36 and 13% too deep, and HISS's within 15%. HSE06's gap of amorphous InGaZnO₄ is 21% under measured ones, and DD-PBE0's and HISS's are 8 to 9% over.", "cell": {"name": "cell 5", "atoms": "In32 Ga16 Zn24 O96", "side_Å": 12.91, "film's_density_g/cm³": 6.04, "defects_per_cm³": "5e+20"}, "table_in_r²SCAN": {"columns": "the O that was taken out and its metals; after a plain relaxation, the O whose place is vacant, the furthest move of an atom in Å and the energy; and the energy of the lowest minimum that was found with the first O's place vacant. Energies are in eV, over the table's lowest.", "rows": ["72 In3 72 1.4 0.71 0.64", "73 In2Ga 73 0.7 2.94 2.94", "74 In3 74 1.0 1.78 1.78", "75 InGa2 75 1.4 1.09 1.09", "76 In2Zn2 76 0.5 1.62 1.59", "77 In2GaZn 77 1.1 2.41 2.41", "78 InGaZn2 78 0.6 2.33 2.33", "79 In3Zn 79 0.4 0.86 0.82", "80 In2Zn 80 0.8 1.18 1.13", "81 InGa2 141 2.5 1.30 2.22", "82 In2Zn 82 0.7 0.07 0.06", "83 In3 83 1.1 2.10 2.10", "84 In4 84 1.5 0.00 0.00", "85 InGa2 85 1.8 2.68 2.68", "86 In4 86 0.7 1.67 1.67", "87 In2Zn 87 0.8 1.62 1.10", "88 InGa2 167 2.8 0.53 none", "89 In3Ga 89 1.0 1.72 1.72", "90 In3Zn 90 1.2 1.26 1.26", "91 In3Zn 91 0.4 1.72 1.53", "92 In2Zn2 92 0.5 1.98 1.84", "93 GaZn3 93 0.5 1.08 0.66", "94 In2Zn2 94 0.4 3.19 3.19", "95 In2Zn2 106 1.9 0.55 none", "96 In2Ga 96 0.6 1.36 1.36", "97 In2Ga2Zn 97 0.6 1.26 0.67", "98 In2Ga 98 1.2 0.89 0.89", "99 InGaZn2 99 0.8 1.39 1.19", "100 In2Ga2 163 1.8 1.33 none", "101 In4 101 0.9 2.25 2.24", "102 In3Zn 113 2.6 0.55 1.07", "103 In3 103 0.9 1.68 1.68", "104 InGa2 104 1.2 1.95 1.72", "105 In2Zn2 105 0.6 2.49 2.49", "106 GaZn2 106 1.3 0.78 0.28", "107 InGaZn2 107 0.6 2.40 2.40", "108 InGaZn2 108 0.7 1.60 1.60", "109 GaZn2 109 1.1 0.11 0.11", "110 InGaZn2 110 1.1 1.62 1.62", "111 In2Ga 111 0.7 1.09 0.67", "112 InZn3 112 1.5 1.12 1.06", "113 In2Zn2 113 0.6 0.55 0.55", "114 In3Zn 114 0.5 1.58 0.90", "115 In2Ga 115 0.6 0.71 0.66", "116 In2Ga 116 0.7 2.81 2.81", "117 In2GaZn 84 2.6 0.00 1.60", "118 InGaZn 106 1.5 0.88 0.88", "119 GaZn2 119 0.7 2.83 2.83", "120 InZn3 120 0.5 1.32 1.22", "121 In3 121 0.8 1.26 0.79", "122 InGaZn 122 1.0 2.97 2.97", "123 In2Ga 123 0.6 2.07 1.66", "124 In3Zn 124 0.7 1.73 1.73", "125 In3 125 1.2 1.99 1.97", "126 InGaZn 126 1.1 1.17 1.17", "127 Ga2Zn2 99 1.6 1.21 none", "128 In2GaZn 128 0.8 1.92 1.78", "129 In3Zn 129 0.5 1.46 1.46", "130 InGaZn2 93 1.7 1.99 1.76", "131 GaZn3 131 0.7 2.20 1.32", "132 In2Ga2 132 0.7 1.97 1.97", "133 In2Ga 133 1.1 1.81 1.81", "134 In2Zn2 134 0.7 1.33 1.20", "135 In4 135 0.8 2.56 2.56", "136 In2Zn2 136 0.7 2.21 2.21", "137 GaZn2 137 0.8 0.72 0.54", "138 InGa2 138 0.9 1.52 1.52", "139 In2Zn2 139 0.9 1.68 1.68", "140 Zn4 140 0.9 1.33 1.32", "141 In2GaZn 141 1.1 1.30 1.30", "142 In2GaZn 142 0.8 2.96 2.96", "143 GaZn2 143 0.6 2.96 1.31", "144 InGa2 144 1.1 1.13 1.13", "145 In2GaZn 145 1.6 2.50 2.50", "146 In3Ga 146 0.8 1.71 1.38", "147 In3Zn 147 0.9 0.53 0.51", "148 In3Zn 148 1.3 1.61 1.61", "149 In2Ga 149 0.5 2.34 1.78", "150 In3Zn 150 0.7 3.66 3.36", "151 In2Zn 109 2.8 0.11 1.06", "152 GaZn2 152 1.8 1.92 1.71", "153 In4 153 0.7 1.88 1.88", "154 InGaZn 154 1.2 1.23 1.13", "155 In2Zn 155 1.1 1.89 1.89", "156 In2Ga 166 2.1 1.37 none", "157 In3Zn 157 0.5 1.62 1.42", "158 InGaZn 158 0.8 1.93 1.65", "159 In2Zn2 159 0.5 2.53 1.88", "160 InGa2 160 1.2 1.22 1.22", "161 In2Zn2 161 0.7 2.07 0.99", "162 InGa2Zn 162 0.9 0.91 0.87", "163 Ga2Zn 163 0.8 1.02 1.02", "164 GaZn3 164 0.7 4.51 4.51", "165 In2GaZn 165 0.9 2.50 2.50", "166 In2Zn 166 0.9 1.02 0.84", "167 In2Zn2 167 0.9 0.53 0.52"], "after_a_plain_relaxation": {"mean_eV": 1.62, "standard_deviation_eV": 0.82, "mean_by_metals_eV": {"In2Zn": "0.98 at 6 sites", "InGa2": "1.43 at 8 sites", "In3Zn": "1.51 at 11 sites", "GaZn2": "1.55 at 6 sites", "In3": "1.59 at 6 sites", "InGaZn": "1.64 at 5 sites", "In4": "1.67 at 5 sites", "In2Zn2": "1.73 at 12 sites", "In2Ga": "1.74 at 10 sites", "InGaZn2": "1.89 at 6 sites", "In2GaZn": "1.94 at 7 sites", "GaZn3": "2.60 at 3 sites"}}}, "cell's_gap_eV": {"r²SCAN": 1.12, "HSE06": 2.2, "DD-PBE0": 3.06, "HISS": 3.15, "HSE06, relaxed": 2.27}, "lowest_at_charge_+2": [{"site": "O 84 (In4)", "its_metals_in_the_perfect_film_(and_how_many_O_each_has)": "In at 2.09 Å (5 O), In at 2.21 Å (6 O), In at 2.27 Å (6 O), In at 2.28 Å (6 O)", "film's_change": {"furthest_move": "In by 1.46 Å", "move_over_0.5_Å": "1 In and 1 O", "bonds_broken": "1 In–O and 1 Zn–O", "bonds_made": "2 In–O and 1 Zn–O"}, "atoms_within_3.5_Å_xyz": "In 0.48 -2.17 0.39; In -2.43 -0.03 0.35; O 0.96 -1.00 2.07; O -1.84 1.22 -1.20; In 2.33 0.29 1.05; O 0.11 -1.98 -1.67; O -1.58 -1.90 0.78; O -1.58 0.84 2.15; O 1.33 2.01 1.65; O 2.54 -1.44 -0.25; O 0.82 1.57 -2.49; Zn -0.31 2.97 1.20; In -0.96 0.88 -3.12; In -0.53 -0.51 3.40", "formation_energy_eV": {"r²SCAN": 1.84, "HSE06": 1.91, "DD-PBE0": 2.67, "HISS": 2.89, "HSE06, relaxed": 1.96}}, {"site": "O 84 (In4)", "its_metals_in_the_perfect_film_(and_how_many_O_each_has)": "In at 2.09 Å (5 O), In at 2.21 Å (6 O), In at 2.27 Å (6 O), In at 2.28 Å (6 O)", "film's_change": {"furthest_move": "In by 1.49 Å", "move_over_0.5_Å": "1 In, 1 Zn and 1 O", "bonds_broken": "1 In–O and 2 Zn–O", "bonds_made": "2 In–O and 1 Zn–O"}, "atoms_within_3.5_Å_xyz": "In 0.48 -2.16 0.32; O 0.97 -1.02 2.04; In -2.46 -0.02 0.34; O -1.87 1.24 -1.20; In 2.32 0.29 1.04; O -1.54 -1.90 0.76; O 0.04 -1.94 -1.75; O -1.59 0.84 2.13; O 1.32 2.01 1.64; O 2.52 -1.41 -0.31; O 0.70 1.55 -2.55; Zn -0.34 2.97 1.18; In -1.11 0.83 -3.12; In -0.53 -0.52 3.35", "formation_energy_eV": {"r²SCAN": 1.89, "HSE06": 1.99, "DD-PBE0": 2.76, "HISS": 3.0, "HSE06, relaxed": 2.04}}, {"site": "O 82 (In2Zn)", "its_metals_in_the_perfect_film_(and_how_many_O_each_has)": "Zn at 1.91 Å (4 O), In at 2.11 Å (6 O), In at 2.12 Å (6 O)", "film's_change": {"furthest_move": "Zn by 1.18 Å", "move_over_0.5_Å": "1 Zn, 2 O and 1 In", "bonds_broken": "1 In–O and 1 Zn–O", "bonds_made": "1 In–O, 1 Ga–O and 2 Zn–O"}, "atoms_within_3.5_Å_xyz": "Zn 0.56 -1.39 -1.59; In -1.28 -1.37 1.38; O -1.54 0.66 1.68; O 1.40 0.31 -2.18; O -0.45 -2.62 -0.20; Ga 1.98 1.59 -0.84; O 0.73 -1.60 2.04; In -0.50 2.53 0.86; O 0.16 2.41 -1.27; O 1.62 2.27 1.00; O -2.13 0.12 -2.15; O 3.23 0.32 -0.07; O 2.18 -2.44 -1.16", "formation_energy_eV": {"r²SCAN": 1.9, "HSE06": 2.09, "DD-PBE0": 2.87, "HISS": 3.28, "HSE06, relaxed": 2.15}}], "lowest_at_charge_0,_from_216_starts": [{"site": "O 80 (In2Zn)", "trapped_electrons": {"of_the_highest_filled_level": "In with 3 O has 25% (and gains 0.84 e), Zn with 4 O has 8% (and gains 0.13 e), In with 5 O has 6% (and gains 0.20 e)", "closest_of_those_metals": "In–Zn at 2.74 Å, against 3.10 in the perfect film"}, "film's_change": {"furthest_move": "In by 0.50 Å", "bonds_broken": "1 In–O"}, "atoms_within_3.5_Å_xyz": "In -0.86 -1.13 0.53; Zn 0.66 -0.66 -1.70; In 0.03 2.03 0.23; O 0.78 1.39 -1.74; O 1.71 -1.99 -0.54; O -2.05 2.30 0.18; O 2.14 -0.14 2.23; O -0.83 -1.54 2.58; O -2.94 -0.49 1.11; Zn 2.89 -1.22 0.85; O -0.76 -1.20 -2.94; O -0.06 2.41 2.35; Zn 2.87 1.50 -1.28; O 2.43 2.30 1.00", "formation_energy_eV": {"r²SCAN": 2.66, "HSE06": 2.46, "DD-PBE0": 2.51, "HISS": 2.91, "HSE06, relaxed": 2.46}}, {"site": "O 103 (In3)", "trapped_electrons": {"of_the_highest_filled_level": "In with 4 O has 19% (and gains 0.58 e), In with 4 O has 16% (and gains 0.52 e)", "closest_of_those_metals": "In–In at 2.97 Å, against 3.70 in the perfect film"}, "film's_change": {"furthest_move": "O by 0.57 Å", "move_over_0.5_Å": "1 O", "bonds_broken": "1 In–O", "bonds_made": "1 In–O"}, "atoms_within_3.5_Å_xyz": "In -0.42 -1.44 -0.50; In 1.52 0.48 0.66; O -1.77 0.08 -1.45; In -0.42 1.69 -1.59; O 1.01 2.45 -0.27; O 0.59 1.37 2.38; O -1.75 2.41 0.07; O 1.27 0.91 -2.63; O 0.44 -1.86 -2.49; O 0.30 -3.07 0.90; Zn -0.27 3.02 1.25; O 2.33 -0.91 2.19; In -3.23 0.86 0.06; O -2.41 -1.76 1.50; O 3.05 -0.89 -1.11; Ga 1.95 -0.84 -2.66; Zn 0.29 -0.27 3.42", "formation_energy_eV": {"r²SCAN": 2.71, "HSE06": 2.47, "DD-PBE0": 2.52, "HISS": 2.96, "HSE06, relaxed": 2.47}}], "level_(+2/0)_from_the_conduction_edge_eV": {"r²SCAN": 0.41, "HSE06": 0.28, "DD-PBE0": -0.08, "HISS": 0.01, "HSE06, relaxed": 0.25}, "methods_agree_on_its_sign": false, "notes": ["The defect was undone at 30 minima of charge +2, and the film gained under 0.05 eV at each."], "run_times": ["rough r²SCAN relaxations of a search, in our DFT code, 120 runs (167 atoms): 201 to 1,009 s each on 4 vCPUs (AMD EPYC, Intel Xeon).", "relaxations with a learned potential, and not DFT, 2 runs (167 atoms): 64 to 82 s each on one shared H100.", "anneals by molecular dynamics, and relaxations with a learned potential, and not DFT, 2 runs (167 atoms): 263 s each on one shared H100.", "r²SCAN single points at the search's sites, with the search for lower states, in our DFT code, 6 runs (167 atoms): 71 to 91 s each on one H200.", "r²SCAN relaxation and single point, in our DFT code, 3 runs (167 to 168 atoms): 217 to 261 s each on 8 vCPUs (AMD EPYC).", "single points in HSE06, DD-PBE0, HISS, with the search for lower states, in our DFT code, 2 runs (167 atoms): 1,044 to 1,119 s each on 16 vCPUs (AMD EPYC, Intel Xeon).", "HSE06 relaxation and single point, in our DFT code, 2 runs (167 atoms): 648 to 721 s each on 16 vCPUs (AMD EPYC, Intel Xeon).", "single points in HSE06, DD-PBE0, HISS, with the search for lower states, in our DFT code, 18 runs (167 to 168 atoms): 36 to 76 s each on one H200.", "HSE06 relaxation and single point, in our DFT code, 8 runs (167 to 168 atoms): 19 to 34 s each on one H200.", "rough r²SCAN relaxations of a search, in our DFT code (168 atoms): 48 s on 8 vCPUs (AMD EPYC).", "single points in r²SCAN, HSE06, DD-PBE0, HISS, with the search for lower states, in our DFT code (168 atoms): 124 s on one H200.", "single points in HSE06, with the search for lower states, in our DFT code (168 atoms): 43 s on one H200.", "r²SCAN relaxation and single point, in our DFT code, 7 runs (167 atoms): 11 to 16 s each on one H200.", "the whole cell's rough r²SCAN force constants, by finite differences, in our DFT code, 17 runs (167 atoms): 107 to 155 s each on one H200.", "r²SCAN saddle search and single point, in our DFT code, 9 runs (167 atoms): 12 to 20 s each on one H200.", "HSE06 saddle search and single point, in our DFT code, 10 runs (167 atoms): 26 to 35 s each on one H200.", "r²SCAN saddle search and single point, in our DFT code (167 atoms): 13 s on one H100.", "the molecule O₂ in each method, in our DFT code (2 atoms): 291 s on 8 vCPUs (AMD EPYC)."]}